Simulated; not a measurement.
{"formula": "Li3AsO4", "space_group": "Pmn2_1", "property": "Raman spectrum", "method": {"name": "harmonic modes at Γ, from force constants, Born charges and Raman tensors by perturbation theory in r²SCAN, with Placzek's formula for a powder's areas at 532 nm and 300 K, off resonance", "program": "The DFT code, with our own scripts for the modes, their symmetries and their areas", "known_error": "In our tests on 40 insulators, half of 110 measured Raman lines were met within 1.4%, and nine in ten within 7%; the line of largest area was the one that is measured strongest in 8 of 10 crystals (whose spectra we took from memory), and no efficiency was set against a measured one."}, "notes": ["Strongest means of largest area. Widths aren't calculated, and a narrow line may stand taller.", "Only a few kinds of bond are examined in naming a mode's motion, so it may also stretch others.", "Stability away from Γ wasn't calculated.", "The remaining notes are on the crystal's structure and ground state.", "The gap in r²SCAN is typically 20 to 30% too narrow, by our tests."], "structure": {"cell": {"a": 6.25, "b": 5.366, "c": 4.943}, "sites": [["Li", "2a", 0, 0.1655, 0], ["Li", "4b", 0.2478, 0.331, 0.4999], ["As", "2a", 0, 0.8296, 0.4924], ["O", "2a", 0, 0.1285, 0.602], ["O", "2a", 0, 0.8245, 0.1498], ["O", "4b", 0.2219, 0.6804, 0.6047]], "relaxed_in": "r²SCAN", "starting_structure": "a calculated one from the Materials Project"}, "values": {"lines_allowed_by_symmetry": 45, "strongest_line_cm-1": 809, "strongest_line_percent_of_area": 35, "strongest_line_efficiency_1e-9_per_cm_per_sr": 72, "total_efficiency_1e-9_per_cm_per_sr": 200, "lines": [{"frequency_cm-1": 133, "symmetry": "A2", "area_percent_of_strongest": 2, "kinetic_energy_and_motion": "As 57%, O 37%; shifts AsO₄ groups"}, {"frequency_cm-1": 145, "symmetry": "A1", "area_percent_of_strongest": "<1", "kinetic_energy_and_motion": "As 61%, O 34%; shifts AsO₄ groups"}, {"frequency_cm-1": 156, "symmetry": "B2", "area_percent_of_strongest": "<1", "kinetic_energy_and_motion": "As 65%, O 31%; shifts AsO₄ groups"}, {"frequency_cm-1": 190, "symmetry": "A2", "area_percent_of_strongest": 2, "kinetic_energy_and_motion": "O 77%, Li 23%; turns AsO₄ groups"}, {"frequency_cm-1": 225, "symmetry": "A1", "area_percent_of_strongest": 1, "kinetic_energy_and_motion": "O 75%, Li 20%; turns AsO₄ groups"}, {"frequency_cm-1": 250, "symmetry": "B1", "area_percent_of_strongest": "<1", "kinetic_energy_and_motion": "O 87%; turns AsO₄ groups"}, {"frequency_cm-1": 251, "symmetry": "B2", "area_percent_of_strongest": "<1", "kinetic_energy_and_motion": "O 90%; turns AsO₄ groups"}, {"frequency_cm-1": 253, "symmetry": "A2", "area_percent_of_strongest": "<1", "kinetic_energy_and_motion": "O 84%; turns AsO₄ groups"}, {"frequency_cm-1": 300, "symmetry": "B1", "area_percent_of_strongest": "<1", "kinetic_energy_and_motion": "O 74%, Li 20%; turns AsO₄ groups"}, {"frequency_cm-1": 311, "symmetry": "A2", "area_percent_of_strongest": 2, "kinetic_energy_and_motion": "O 56%, Li 44%"}, {"frequency_cm-1": 336, "symmetry": "B2", "area_percent_of_strongest": 6, "kinetic_energy_and_motion": "Li 53%, O 47%"}, {"frequency_cm-1": 340, "symmetry": "B1", "area_percent_of_strongest": 2, "kinetic_energy_and_motion": "O 64%, Li 23%"}, {"frequency_cm-1": 340, "symmetry": "A1", "area_percent_of_strongest": 7, "kinetic_energy_and_motion": "O 75%, Li 25%"}, {"frequency_cm-1": 358, "symmetry": "B2", "area_percent_of_strongest": 1, "kinetic_energy_and_motion": "Li 53%, As 24%, O 23%"}, {"frequency_cm-1": 368, "symmetry": "A1", "area_percent_of_strongest": 8, "kinetic_energy_and_motion": "Li 50%, As 28%, O 22%"}, {"frequency_cm-1": 375, "symmetry": "A2", "area_percent_of_strongest": 5, "kinetic_energy_and_motion": "Li 61%, O 37%"}, {"frequency_cm-1": 382, "symmetry": "B1", "area_percent_of_strongest": 6, "kinetic_energy_and_motion": "O 56%, Li 39%"}, {"frequency_cm-1": 391, "symmetry": "A1", "area_percent_of_strongest": 3, "kinetic_energy_and_motion": "Li 67%, O 30%"}, {"frequency_cm-1": 409, "symmetry": "B2", "area_percent_of_strongest": "<1", "kinetic_energy_and_motion": "O 61%, Li 33%; bends AsO₄ groups"}, {"frequency_cm-1": 416, "symmetry": "A1", "area_percent_of_strongest": "<1", "kinetic_energy_and_motion": "Li 55%, O 43%"}, {"frequency_cm-1": 419, "symmetry": "A2", "area_percent_of_strongest": "<1", "kinetic_energy_and_motion": "Li 79%, O 21%"}, {"frequency_cm-1": 422, "symmetry": "B2", "area_percent_of_strongest": 2, "kinetic_energy_and_motion": "Li 51%, O 49%"}, {"frequency_cm-1": 428, "symmetry": "B1", "area_percent_of_strongest": "<1", "kinetic_energy_and_motion": "Li 88%"}, {"frequency_cm-1": 433, "symmetry": "B1", "area_percent_of_strongest": "<1", "kinetic_energy_and_motion": "Li 87%"}, {"frequency_cm-1": 434, "symmetry": "A1", "area_percent_of_strongest": "<1", "kinetic_energy_and_motion": "Li 55%, O 43%"}, {"frequency_cm-1": 451, "symmetry": "B2", "area_percent_of_strongest": "<1", "kinetic_energy_and_motion": "O 57%, Li 38%; bends AsO₄ groups"}, {"frequency_cm-1": 457, "symmetry": "A2", "area_percent_of_strongest": "<1", "kinetic_energy_and_motion": "Li 83%, O 17%"}, {"frequency_cm-1": 462, "symmetry": "A1", "area_percent_of_strongest": 1, "kinetic_energy_and_motion": "Li 56%, O 41%"}, {"frequency_cm-1": 473, "symmetry": "A2", "area_percent_of_strongest": "<1", "kinetic_energy_and_motion": "Li 65%, O 34%"}, {"frequency_cm-1": 478, "symmetry": "A1", "area_percent_of_strongest": "<1", "kinetic_energy_and_motion": "Li 83%"}, {"frequency_cm-1": 480, "symmetry": "B1", "area_percent_of_strongest": "<1", "kinetic_energy_and_motion": "Li 58%, O 37%"}, {"frequency_cm-1": 484, "symmetry": "B2", "area_percent_of_strongest": "<1", "kinetic_energy_and_motion": "Li 89%"}, {"frequency_cm-1": 498, "symmetry": "B1", "area_percent_of_strongest": "<1", "kinetic_energy_and_motion": "Li 61%, O 39%"}, {"frequency_cm-1": 513, "symmetry": "B2", "area_percent_of_strongest": "<1", "kinetic_energy_and_motion": "Li 80%, O 15%"}, {"frequency_cm-1": 524, "symmetry": "B2", "area_percent_of_strongest": "<1", "kinetic_energy_and_motion": "Li 72%, O 22%"}, {"frequency_cm-1": 529, "symmetry": "A1", "area_percent_of_strongest": 3, "kinetic_energy_and_motion": "Li 69%, O 24%"}, {"frequency_cm-1": 536, "symmetry": "A2", "area_percent_of_strongest": 4, "kinetic_energy_and_motion": "O 59%, Li 35%; bends AsO₄ groups"}, {"frequency_cm-1": 796, "symmetry": "B1", "area_percent_of_strongest": 11, "kinetic_energy_and_motion": "O 80%, As 20%; stretches As–O antisymmetrically"}, {"frequency_cm-1": 800, "symmetry": "A1", "area_percent_of_strongest": 46, "kinetic_energy_and_motion": "O 85%; stretches As–O antisymmetrically"}, {"frequency_cm-1": 805, "symmetry": "A1", "area_percent_of_strongest": 40, "kinetic_energy_and_motion": "O 81%, As 19%; stretches As–O antisymmetrically"}, {"frequency_cm-1": 809, "symmetry": "A1", "area_percent_of_strongest": 100, "kinetic_energy_and_motion": "O 95%; stretches As–O"}, {"frequency_cm-1": 811, "symmetry": "B2", "area_percent_of_strongest": 6, "kinetic_energy_and_motion": "O 88%; stretches As–O"}, {"frequency_cm-1": 821, "symmetry": "B2", "area_percent_of_strongest": 4, "kinetic_energy_and_motion": "O 84%; stretches As–O"}, {"frequency_cm-1": 825, "symmetry": "A2", "area_percent_of_strongest": 12, "kinetic_energy_and_motion": "O 77%, As 22%; stretches As–O antisymmetrically"}, {"frequency_cm-1": 826, "symmetry": "B2", "area_percent_of_strongest": 3, "kinetic_energy_and_motion": "O 84%; stretches As–O antisymmetrically"}], "optical_modes_by_where_symmetry_allows_them": {"Raman": "10A2", "Raman and infrared": "13A1 + 9B1 + 13B2"}, "mean_electronic_permittivity": 2.66}, "ground_state": {"method": "r²SCAN", "program": "dft", "energy_above_hull_meV_per_atom": 0, "magnetic_order": "none"}, "notes_on_the_results": {"notes": ["In the vibration at 809 cm⁻¹, with the largest move of an atom taken as 0.1 Å, the first-order changes of length include −0.01 to +0.11 Å for As–O (1.69 to 1.70 Å long) and −0.04 to −0.01 Å for Li–O (1.93 to 1.99 Å long, and changing most at 1.95).", "For the three strongest lines, the sites with at least 15% of the kinetic energy are: O3 (72%) and O1 (22%) in the A1 line at 809 cm⁻¹; O2 (65%) and O1 (17%) in the A1 line at 800 cm⁻¹; O1 (47%), O2 (20%) and As (19%) in the A1 line at 805 cm⁻¹. An element's sites are numbered in the structure's order.", "Polar modes are given at their transverse frequencies, with only the Raman area that is scattered within about 15 cm⁻¹ of those. Their longitudinal and oblique waves scatter at other frequencies, up to 899 cm⁻¹, and are left out of the lines, the total and the shares."]}, "run_times": {"this_property": ["r²SCAN DFPT Γ-point phonons, permittivity and Born charges with their ground state (16 atoms, 72 k-points, further k-points of its own for the field's response): 28 s on 16 vCPUs (AMD EPYC).", "r²SCAN DFPT Raman tensors and χ⁽²⁾ with their ground state (16 atoms, 36 k-points, 80-point k-mesh for the density and further k-points of its own for the field's response): 39 s on 16 vCPUs (AMD EPYC).", "Together these used 18 vCPU-minutes."]}}